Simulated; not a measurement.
{"what": "The passage of one Na atom through monolayer 1H-WSe₂ with two Se vacancies, one in each face and as close as they can be.", "series": ["Metals through monolayer 1H-WSe₂ with two Se vacancies, one in each face and as close as they can be (the metal changes)", "Na through openings in monolayer 1H-WSe₂ (the opening changes)", "Na through sheets with two chalcogen vacancies, one in each face and as close as they can be (the sheet changes)"], "method": "Plane-wave PAW DFT in our DFT code, with a smooth cutoff about 450 eV, Gaussian smearing of 0.01 eV, a dipole correction and a search for lower electronic states at each minimum and top. Structures, and every value that names no other method, are from r²SCAN+rVV10 on Γ alone, at its own lattice constant. The values of HSE06+rVV10, rev-vdW-DF2, RPBE are single points at those structures, and not their own minima or saddles. HSE06's rVV10 has our DFT code's own fitted damping. RPBE has no dispersion. Each value under energies includes the change that r²SCAN+rVV10 gave on a Γ-centred 3×3 k-mesh. The periodic cell is neutral, with one guest, and the sheet free-standing, with no substrate, metal film or field. Energies are static, with no zero-point or thermal terms, and with collinear spin and no spin–orbit coupling.", "search": "The learned potential PET-MAD-S 1.6 proposed the structures: it dropped the atom on up to ten spots of each face (or of one, where they're alike) and put it at 16 random places in the sheet, all within 2.5 Å of the defect's middle, and relaxed 14 ways through, of which 2 had their minima relaxed in DFT. The minima and tops given here were then relaxed in r²SCAN+rVV10, with every atom free and the cell fixed, the tops by a climbing elastic band. The atom was also dropped into the widest channel in r²SCAN+rVV10 itself. The path is the lowest over all those hops, which may be joined through copies by symmetry. Hops that looked far lower than the highest weren't climbed. No path was tried on which the atom stays behind in place of one of the sheet's, so a lower route may exist.", "lab_check": "The barriers are unchecked, as we found no measured one for a metal's passage through a known opening. Against related measurements, mostly on supported sheets or bulk crystals, r²SCAN+rVV10 missed two of our marks. Taking a top under the free atom's energy plus 0.3 eV as passable, it gave 4 of 5 reported outcomes (3 of them inferred with DFT's help), but not the only one that was blocked, Au at bilayer silica. For K on graphene it gave a binding 46% (0.46 eV) stronger, and a height just over 7% lower, than those on graphite, against marks of 25% and 7%. It met our marks on 6 bond lengths in graphene's holes (1.2% off on average; 4 are EXAFS fits of N-doped carbon powders) and on adatoms' sites and magnetism (5 of 6 right, but not Co's site).", "known_errors": "The search can miss a lower path or minimum. A second one, with other random starts and twice the effort, moved 5 of 58 random cases' barriers by over 0.1 eV: one down by 0.4 eV (53%), and four up by 8 to 14%. Another learned potential led DFT to a barrier over 0.1 eV lower in 2 of 27 (by 4 to 5%), and to such a deeper minimum in 1 of 28 (by 7% of its binding). Cells about twice as large moved 10 barriers by 0.05 eV on average (1.5% of their mean, but 45% of the smallest), and their binding energies by up to 7%, though the cases that depend most on the k-mesh weren't among them. In 4 cases VASP, on the same structures, differed by up to 0.02 eV in the barrier (at most 8%) and up to 0.13 eV in the binding energy (29% of that one).", "definitions": "A minimum counts if the guest has pulled none of the sheet's atoms from its place and lies within 3.3 Å of the defect's axis, or else only where no other was found. A landing is the lowest such one that an atom dropped from that side relaxed into, which can lie within the sheet, or at which the proposed paths stopped at over 2.2 Å from the middle on that side, if the way from there has the same top. A barrier is the path's top over that landing, so it leaves out the energy to get away again afterwards. The binding energy is the free atom's and the empty sheet's, less that of the deepest minimum that counts, which needn't lie on the path. A height is over the sheet's middle plane, as that lies about the atom. The solid metal is bcc Na.", "empty_sheet": {"cell": "W27Se52", "unstrained_lattice_constant_A": 3.299, "faces_are_alike": true, "widest_straight_channel_radius_to_the_nuclei_A": 1.79, "cell_moment_muB": {"r²SCAN+rVV10": 0.0, "HSE06+rVV10": 0.0, "rev-vdW-DF2": 0.0, "RPBE": 0.0}, "highest_filled_and_lowest_empty_level_from_the_upper_vacuum_eV": {"r²SCAN+rVV10": [-5.39, -4.09], "HSE06+rVV10": [-5.62, -3.93]}, "about": "This is the lowest form that was found from starts near the plain cut. One whose atoms have hopped to other sites could be lower.", "largest_move_as_the_opening_relaxed_A": 0.29}, "free_atom_moment_muB": {"r²SCAN+rVV10": 1.0, "HSE06+rVV10": 1.0, "rev-vdW-DF2": 1.0, "RPBE": 1.0}, "energies": {"barrier_from_above_eV": {"r²SCAN+rVV10": 5.03, "HSE06+rVV10": 4.84, "rev-vdW-DF2": 5.02, "RPBE": 5.29}, "binding_energy_eV": {"r²SCAN+rVV10": 1.97, "HSE06+rVV10": 2.0, "rev-vdW-DF2": 1.67, "RPBE": 1.41}, "top_over_the_free_atom_eV": {"r²SCAN+rVV10": 3.05, "HSE06+rVV10": 2.83, "rev-vdW-DF2": 3.35, "RPBE": 3.88}, "deepest_minimum_over_the_solid_metal_eV": {"r²SCAN+rVV10": -0.84}, "top_over_the_solid_metal_eV": {"r²SCAN+rVV10": 4.19}, "deepest_minimum_over_an_adatom_on_the_perfect_sheet_eV": {"r²SCAN+rVV10": -1.17, "HSE06+rVV10": -1.27, "rev-vdW-DF2": -1.15, "RPBE": -1.24}, "top_over_an_adatom_on_the_perfect_sheet_eV": {"r²SCAN+rVV10": 3.86, "HSE06+rVV10": 3.57, "rev-vdW-DF2": 3.87, "RPBE": 4.05}}, "agreement": {"barrier_from_above": "The 4 functionals span 0.45 eV (9% of r²SCAN+rVV10's value), and agree on the sign.", "binding_energy": "The 4 functionals span 0.59 eV (30% of r²SCAN+rVV10's value), and agree on the sign.", "top_over_the_free_atom": "The 4 functionals span 1.05 eV (34% of r²SCAN+rVV10's value), and agree on the sign."}, "rates": {"about": "log₁₀ of the passages a second of an atom at the upper landing, by Arrhenius's law with an assumed, and not calculated, attempt frequency of 10¹³ per second. It leaves out getting away on the far side, and the atom's leaving by easier ways.", "at_100_C": {"r²SCAN+rVV10": -54.9, "HSE06+rVV10": -52.4, "rev-vdW-DF2": -54.8, "RPBE": -58.4, "spread_in_decades": 6.1}, "at_400_C": {"r²SCAN+rVV10": -24.7, "HSE06+rVV10": -23.2, "rev-vdW-DF2": -24.6, "RPBE": -26.6, "spread_in_decades": 3.4}}, "landing_from_above": {"height_A": 2.85, "nearest_neighbours_A": {"W": [3.28, 3.3, 3.3]}, "guest_hirshfeld_moment_muB": 0.01, "guest_bader_charge_e": 0.88, "largest_move_of_a_sheet_atom_A": 0.11, "cell_moment_muB": {"r²SCAN+rVV10": 1.0, "HSE06+rVV10": 1.0, "rev-vdW-DF2": 1.0, "RPBE": 1.0}, "highest_filled_and_lowest_empty_level_from_the_upper_vacuum_eV": {"r²SCAN+rVV10": [-4.19, -3.75], "HSE06+rVV10": [-4.47, -3.6]}}, "top_of_the_path": {"height_A": 0.0, "nearest_neighbours_A": {"W": [2.53, 2.66, 2.75, 3.33], "Se": [3.02, 3.02]}, "guest_hirshfeld_moment_muB": 0.01, "guest_bader_charge_e": 0.74, "sheet_bonds_opened": ["W–W from 2.80 to 5.10 Å", "W–W from 2.80 to 5.01 Å"], "sheet_bonds_made": ["Se–W from 4.40 to 2.64 Å", "Se–W from 4.40 to 2.64 Å"], "largest_move_of_a_sheet_atom_A": 1.91, "cell_moment_muB": {"r²SCAN+rVV10": 1.0, "HSE06+rVV10": 1.0, "rev-vdW-DF2": 1.0, "RPBE": 1.0}, "highest_filled_and_lowest_empty_level_from_the_upper_vacuum_eV": {"r²SCAN+rVV10": [-4.74, -4.41], "HSE06+rVV10": [-5.06, -4.41]}, "energy_of_bending_the_sheet_alone_eV": 4.06}, "path": {"about": "From above to below, in r²SCAN+rVV10, without the finer mesh. Energies count from the landing from above, and the images' include the smearing's entropy.", "steps": [{"minimum_eV": 0.0, "height_A": 2.85, "nearest_neighbours_A": {"W": [3.28, 3.3, 3.3]}}, {"hop": "climbed", "top_eV": 4.94, "images_height_A": [2.85, 2.54, 2.48, 1.47, 0.0, -1.49, -2.49, -2.53, -2.85], "images_eV": [0.0, 1.68, 2.94, 3.63, 4.94, 3.6, 2.94, 1.82, 0.0], "images_cell_moment_muB": [1.0, 1.0, 1.0, 1.0, 1.0, 1.0, 1.0, 1.0, 1.0]}, {"minimum_eV": 0.0, "height_A": -2.85, "nearest_neighbours_A": {"W": [3.28, 3.3, 3.3]}}], "crosses_this_far_from_the_axis_A": 1.0, "higher_paths_tops_eV": [5.69]}, "structures": {"about": "Cartesian positions in Å, from r²SCAN+rVV10, of the guest and of 24 of the sheet's atoms about its way.", "cell": [[14.846, 8.572, 0.0], [-14.846, 8.572, 0.0], [0.0, 0.0, 17.0]], "empty": ["W 3.25 -1.87 0.00", "W 1.40 0.81 0.00", "Se 3.16 0.02 1.65", "Se 3.16 0.02 -1.65", "W 4.89 0.95 0.00", "W -1.40 0.81 0.00", "W -3.27 3.76 0.00", "Se -1.59 2.73 1.65", "Se -1.59 2.73 -1.65", "W 0.00 3.75 0.00", "Se 1.59 2.73 1.65", "Se 1.59 2.73 -1.65", "W 3.27 3.76 0.00", "Se 4.93 2.85 1.66", "Se 4.93 2.85 -1.66", "W -3.25 -1.87 0.00", "Se -1.56 -2.74 1.65", "Se -1.56 -2.74 -1.65", "W 1.62 -4.71 0.00", "W 0.00 -1.62 0.00", "Se 1.56 -2.74 1.65", "Se 1.56 -2.74 -1.65", "Se -3.16 0.02 1.65", "Se -3.16 0.02 -1.65"], "landing_from_above": ["Na 0.00 0.06 2.85", "W 3.28 -1.87 0.00", "W 1.50 0.76 -0.01", "Se 3.22 0.01 1.67", "Se 3.22 0.01 -1.67", "W 4.92 0.95 0.00", "W -1.50 0.75 -0.01", "W -3.28 3.76 0.00", "Se -1.60 2.72 1.64", "Se -1.60 2.72 -1.65", "W 0.00 3.74 0.00", "Se 1.60 2.72 1.64", "Se 1.60 2.72 -1.65", "W 3.28 3.76 0.00", "Se 4.94 2.85 1.66", "Se 4.94 2.85 -1.66", "W -3.28 -1.87 0.00", "Se -1.58 -2.73 1.66", "Se -1.58 -2.73 -1.65", "W 1.62 -4.70 0.00", "W -0.01 -1.57 0.00", "Se 1.58 -2.72 1.65", "Se 1.57 -2.72 -1.65", "Se -3.22 0.00 1.67", "Se -3.22 0.01 -1.68"], "top_of_the_path": ["Na 0.79 0.65 0.00", "W 3.29 -1.89 0.00", "W 3.07 1.74 0.00", "Se 3.49 -0.05 1.71", "Se 3.49 -0.05 -1.71", "W 5.34 0.67 0.00", "W -1.87 0.49 0.00", "W -3.22 3.66 0.00", "Se -1.54 2.53 1.60", "Se -1.54 2.53 -1.60", "W -0.02 3.88 0.00", "Se 1.68 3.00 1.68", "Se 1.68 3.00 -1.68", "W 3.25 4.25 0.00", "Se 4.88 2.81 1.59", "Se 4.88 2.81 -1.59", "W -3.47 -2.00 0.00", "Se -1.82 -2.86 1.73", "Se -1.82 -2.86 -1.73", "W 1.56 -4.61 0.00", "W -0.49 -1.79 0.00", "Se 1.44 -2.61 1.61", "Se 1.44 -2.61 -1.61", "Se -3.43 -0.16 1.74", "Se -3.43 -0.16 -1.74"]}, "run_times": ["relaxation with r²SCAN+rVV10 in our DFT code (3 atoms): 8 s on 8 vCPUs (AMD EPYC).", "starting structures, relaxed by the learned potential PET-MAD-S 1.6 (79 atoms): 44 s on 4 vCPUs (AMD EPYC).", "r²SCAN+rVV10 relaxations in our DFT code, with searches for lower electronic states, 19 runs (79 to 80 atoms): 139 to 453 s each on 16 vCPUs (AMD EPYC, Intel Xeon).", "a search for resting places and paths, by the learned potential PET-MAD-S 1.6 (80 atoms): 882 s on 8 vCPUs (Intel Xeon).", "r²SCAN+rVV10 climbing elastic band in our DFT code, with a search for lower electronic states at its top, 2 runs (80 atoms): 1,733 to 2,750 s each on 16 vCPUs (AMD EPYC).", "single points in our DFT code, with searches for lower electronic states, by r²SCAN+rVV10, rev-vdW-DF2, RPBE, 4 runs (1 to 80 atoms): 30 to 1,465 s each on 16 vCPUs (AMD EPYC, Intel Xeon).", "HSE06+rVV10 single point in our DFT code, started from r²SCAN+rVV10's, with searches for lower electronic states, 4 runs (1 to 80 atoms): 17 to 63 s each on one H200.", "single points in our DFT code, with searches for lower electronic states, by r²SCAN+rVV10 (79 atoms): 301 s on 16 vCPUs (AMD EPYC).", "r²SCAN+rVV10 relaxation of the solid metal in our DFT code (1 atoms): 9 s on 8 vCPUs (AMD EPYC)."]}